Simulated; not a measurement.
{"formula": "ZnSnBr4", "space_group": "C2/c", "property": "Bader charges", "method": {"name": "r²SCAN+rVV10, with Bader's analysis of the density", "program": "our DFT code", "known_error": "In our tests on over 100 crystals, our DFT code's and VASP's mean charges of an element differed by 0.01 e in the median, and by about 0.3 e at most, in perchlorates, where our DFT code's match a calculation with all the electrons."}, "notes": ["Sites are numbered by element in the order of the structure's list, and are given only where an element's atoms differ by 0.05 e or more.", "A Bader charge is not an oxidation state: in a salt it's usually smaller, and in an alloy it also counts how the atoms share the space.", "Our own script averages the atoms' charges, and gives any maximum of the density on a bond between two like atoms of a non-metal or metalloid to those atoms.", "The values leave out spin–orbit coupling.", "The remaining notes are on the crystal's structure and ground state.", "The gap of a halide in r²SCAN+rVV10 is typically 25 to 35% too narrow, by our tests."], "structure": {"cell": {"a": 7.78, "b": 19.958, "c": 6.215, "beta": 128}, "sites": [["Zn", "4e", 0, 0.1288, 0.25], ["Sn", "4e", 0, 0.5906, 0.25], ["Br", "8f", 0.214, 0.0624, 0.6584], ["Br", "8f", 0.2399, 0.3062, 0.7548]], "relaxed_in": "r²SCAN+rVV10", "starting_structure": "a calculated one from the Alexandria database"}, "values": {"mean_charges_e": {"Zn": 1.02, "Sn": 1.2, "Br": -0.56}, "charges_of_unlike_sites_e": {"Br1": -0.59, "Br2": -0.52}, "mean_basin_volumes_Å3": {"Zn": 13.6, "Sn": 25.8, "Br": 37.7}}, "ground_state": {"method": "r²SCAN+rVV10", "program": "our DFT code", "energy_above_hull_meV_per_atom": 63, "magnetic_order": "none"}, "run_times": {"this_property": ["Our DFT code, r²SCAN+rVV10 single point with Bader charges (12 atoms, 96 k-points): 19 s on 16 vCPUs (Intel Xeon)."]}}